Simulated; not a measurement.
{"conductor": "Mo (bcc)", "boundary": "Σ19 (116)[1-10] symmetric tilt boundary", "disorientation_deg": 26.5, "guest": "C", "series": ["The resistance that guests add to the Σ19 (116)[1-10] symmetric tilt boundary of Mo (bcc)", "The resistance that C adds to conductors' grain boundaries"], "method": "Landauer transmission at zero bias between two semi-infinite perfect crystals, from plane-wave PAW DFT in our DFT code, in r²SCAN, PBEsol and LAK (the meta-GGA of Lebeda, Aschebrock and Kümmel), all on one structure. The junction's potential comes from a slab of 98 atoms, with about 15 Å or more of each crystal, k-points that span 38 Å or more, a Gaussian smearing of 0.1 eV and no search for lower electronic states. Each crystal's potential comes from a bulk run of its own. The plane waves fade out smoothly around 450 eV in r²SCAN, 390 eV in PBEsol and 570 eV in LAK. The conductance per area, G, is averaged over the electrons' energies at 300 K, with the atoms at rest, and is summed over 855 inequivalent k-points in r²SCAN, which the program refined. With G₁ and G₂ the perfect crystals' ballistic conductances, the specific resistance is 1/G − (1/G₁ + 1/G₂)/2, a formula that takes the arriving electrons' directions to be randomised. 1 fΩ m² is 10⁻¹⁵ Ω m². Those sizes and methods are of the cell with 3.27 guests per nm². The clean boundary has the same cutoffs, in its own repeat.", "structure_found_by": "The clean boundary is flat, ordered and at 0 K. 2,052 trials on interatomic potentials, ranked by the learned potential PET-MAD, proposed its forms. r²SCAN relaxed the best in a periodic bicrystal, whose boundaries are about 14 Å apart, and this is the lowest that ended soundly, or the simplest that ties with it. It was then set between two perfect crystals at r²SCAN's lattice, which were held at the offset of that bicrystal's grains, and r²SCAN relaxed the 20 Å between them again, in a slab with about 7 Å or more of each. At 1.63 guests per nm², a learned potential proposed the guest's sites, r²SCAN relaxed 19 of them, and the lowest sound one was taken. Each denser cell starts from that site in a smaller repeat, with no new search, so it needn't be the lowest form at its coverage, and whether it would form wasn't calculated. Every cell was relaxed as a bicrystal with guests at one of its two boundaries, whose grains could part and slide, and then between perfect crystals as the clean one was. The guests are an ordered array, and not a random one. The dilute guest had no moment over 0.1 μB, so no cell has spin.", "tests": "On 15 ordered grain boundaries in 11 conductors, 25 Å of each crystal in the slab changed the resistance by at most 0.5%. Relaxing a region about 10 Å thicker around each of those boundaries changed its resistance by at most 2%. As a second code, SIESTA with TBtrans repeated 200 of our smaller ordered boundaries in PBEsol, on the same structures and by the same formula. Of those, 95 had a guest, and 183 were drawn at random. It gave no result on 2 more. Our DFT code's whole resistance differed from SIESTA's by a median 1.3%, and by at most 20%. In seven null tests, in which the guest was the host's own atom in a shaken supercell, the resistance came within 1.5% of the clean boundary's, and our margin for a real change is twice that. Without the refined run, what the guests add in the main method moved by a median 0.2% of the clean boundary's resistance, and by at most 3%, in 51 cells of 19 cases. A null test at copper's coherent twin was then 3.6% off, so without that run the margin is 7% at a boundary that reflects under a tenth.", "lab_check": "We found no usable measurement of what a known amount of an impurity adds to a boundary's resistance. On elemental metals' clean boundaries this method missed its lab check, as in earlier studies, since real polycrystals resisted up to several times as much.", "the_dilute_site": {"about": "In r²SCAN, PBEsol and RPBE, on r²SCAN's structures, scaled to each method's lattice, at a fixed length and at 0 K. A negative energy favours the boundary over the guest's lowest site in the bulk. In 20 tests, twice the area moved such an energy by about 0.04 eV on average (3 to 6% of the mean size), and by 0.2 eV at most. The lab check above isn't of these energies.", "sort": "an added atom", "distance_from_the_boundary's_plane_A": 0.55, "segregation_energy_eV": {"r²SCAN": -2.5, "PBEsol": -2.54, "RPBE": -2.24}}, "by_coverage": [{"guests_per_nm2": 1.63, "guests'_spacing_along_their_rows_and_between_those_A": [8.2, 7.5], "doubts": ["Some of these results are doubtful; see the notes after them."], "results": {"r²SCAN": {"specific_resistance_fOhm_m2": 0.764, "conductance_per_fOhm_m2": 0.6355, "perfect_crystal's_ballistic_conductance_per_fOhm_m2": 1.24, "percent_of_channels_reflected": 48.5, "program's_estimate_of_the_k_sum's_error_in_the_conductance_percent": 0.8}, "PBEsol": {"specific_resistance_fOhm_m2": 0.732, "conductance_per_fOhm_m2": 0.6588, "perfect_crystal's_ballistic_conductance_per_fOhm_m2": 1.27, "percent_of_channels_reflected": 48.2, "program's_estimate_of_the_k_sum's_error_in_the_conductance_percent": 0.9}, "LAK": {"specific_resistance_fOhm_m2": 0.805, "conductance_per_fOhm_m2": 0.6079, "perfect_crystal's_ballistic_conductance_per_fOhm_m2": 1.19, "percent_of_channels_reflected": 48.9, "program's_estimate_of_the_k_sum's_error_in_the_conductance_percent": 0.7}}, "clean_boundary's_specific_resistance_fOhm_m2": {"r²SCAN": 0.851, "PBEsol": 0.82, "LAK": 0.897}, "added_resistance_fOhm_m2": {"r²SCAN": -0.087, "PBEsol": -0.088, "LAK": -0.092}, "added_as_percent_of_the_clean": {"r²SCAN": -10, "PBEsol": -11, "LAK": -10}, "agreement": "All 3 methods with a value have it lower the resistance, by 10% to 11%.", "in_r²SCAN": {"guest's_neighbours_within_1.25_times_its_shortest_bonds_A": {"Mo": [2.13, 2.13, 2.23, 2.24, 2.27, 2.38, 2.4]}, "widening_over_the_clean_boundary_A": 0.01, "grains'_slide_from_the_start_A": 0.07, "largest_change_in_a_distance_under_3.5_A_from_the_start_A": 0.06, "guest's_Bader_charge_e": -1.53}, "notes_on_the_results": {"doubts": ["In r²SCAN and PBEsol and LAK this cell or the clean one lacks the second, refined self-consistent run, so their difference is less sure."]}}, {"guests_per_nm2": 3.27, "guests'_spacing_along_their_rows_and_between_those_A": [4.5, 6.9], "doubts": ["Some of these results are doubtful; see the notes after them."], "results": {"r²SCAN": {"specific_resistance_fOhm_m2": 0.89, "conductance_per_fOhm_m2": 0.5893, "perfect_crystal's_ballistic_conductance_per_fOhm_m2": 1.24, "percent_of_channels_reflected": 52.5, "program's_estimate_of_the_k_sum's_error_in_the_conductance_percent": 0.7}, "PBEsol": {"specific_resistance_fOhm_m2": 0.843, "conductance_per_fOhm_m2": 0.6142, "perfect_crystal's_ballistic_conductance_per_fOhm_m2": 1.27, "percent_of_channels_reflected": 51.8, "program's_estimate_of_the_k_sum's_error_in_the_conductance_percent": 0.7}, "LAK": {"specific_resistance_fOhm_m2": 0.952, "conductance_per_fOhm_m2": 0.559, "perfect_crystal's_ballistic_conductance_per_fOhm_m2": 1.2, "percent_of_channels_reflected": 53.2, "program's_estimate_of_the_k_sum's_error_in_the_conductance_percent": 0.7}}, "clean_boundary's_specific_resistance_fOhm_m2": {"r²SCAN": 0.851, "PBEsol": 0.82, "LAK": 0.897}, "added_resistance_fOhm_m2": {"r²SCAN": 0.039, "PBEsol": 0.023, "LAK": 0.056}, "added_as_percent_of_the_clean": {"r²SCAN": 5, "PBEsol": 3, "LAK": 6}, "agreement": "The change is within our margin of 3% in some of the methods.", "in_r²SCAN": {"guest's_neighbours_within_1.25_times_its_shortest_bonds_A": {"Mo": [2.23, 2.23, 2.23, 2.23, 2.24, 2.35, 2.36]}, "widening_over_the_clean_boundary_A": 0.04, "grains'_slide_from_the_start_A": 0.1, "largest_change_in_a_distance_under_3.5_A_from_the_start_A": 0.21, "guest's_Bader_charge_e": -1.57}, "notes_on_the_results": {"doubts": ["In r²SCAN and PBEsol and LAK this cell or the clean one lacks the second, refined self-consistent run, so their difference is less sure."]}}], "the_boundary": {"about": "In r²SCAN, for the clean boundary in the periodic bicrystal. A bond joins atoms within 3.8 Å. An atom is disturbed if its neighbours lie, as a root mean square, over a tenth of the shortest bond from their places in either grain.", "lattice_constants_A": [3.151, 3.151, 3.151], "energy_J_m2": 2.155, "excess_volume_A3_per_A2": 0.3, "repeat's_area_A2": 30.6, "the_boundary's_plane_is": "no mirror or glide plane", "disturbed_atoms_per_nm2": 32.7, "net_bonds_missing_per_nm2": 13.1, "shortest_distances_A": {"bicrystal": {"Mo–Mo": 2.55}, "bulk": {"Mo–Mo": 2.73}}}, "structure_at_3.27_guests_per_nm2": {"guest's_place_among_the_atoms_between_counted_from_0": 21, "repeat_in_the_plane_A": [[4.4559, 0.0, 0.0], [0.0, 6.867, 0.0]], "lower_crystal": {"fills_the_heights_below_A": 4.004, "vectors_A": [[-4.4559, 0.0, 0.0], [0.0, -6.867, 0.0], [2.2279, 2.1685, 0.5111]], "atoms_A": [["Mo", 3.343, 3.533, 6.815]]}, "atoms_between_A": [["Mo", 1.115, 6.425, 4.259], ["Mo", 3.343, 1.731, 4.766], ["Mo", 1.115, 3.899, 5.282], ["Mo", 3.343, 6.07, 5.794], ["Mo", 1.115, 1.369, 6.307], ["Mo", 3.343, 3.534, 6.818], ["Mo", 1.115, 5.702, 7.323], ["Mo", 3.343, 1.0, 7.843], ["Mo", 1.115, 3.175, 8.349], ["Mo", 3.343, 5.346, 8.857], ["Mo", 1.115, 0.649, 9.383], ["Mo", 3.343, 2.819, 9.888], ["Mo", 1.115, 4.996, 10.371], ["Mo", 3.343, 0.284, 10.924], ["Mo", 1.115, 2.441, 11.419], ["Mo", 3.343, 4.675, 11.861], ["Mo", 1.115, 6.824, 12.483], ["Mo", 3.343, 1.991, 12.924], ["Mo", 1.115, 4.343, 13.326], ["Mo", 3.343, 6.372, 14.651], ["Mo", 3.343, 3.763, 14.655], ["C", 1.115, 6.296, 14.655], ["Mo", 1.115, 1.671, 14.657], ["Mo", 1.115, 4.35, 15.978], ["Mo", 3.342, 1.994, 16.387], ["Mo", 1.114, 6.826, 16.825], ["Mo", 3.342, 4.675, 17.447], ["Mo", 1.114, 2.443, 17.89], ["Mo", 3.342, 0.288, 18.381], ["Mo", 1.114, 4.998, 18.936], ["Mo", 3.342, 2.822, 19.422], ["Mo", 1.114, 0.655, 19.926], ["Mo", 3.342, 5.351, 20.453], ["Mo", 1.114, 3.179, 20.959], ["Mo", 3.342, 1.006, 21.462], ["Mo", 1.114, 5.707, 21.988], ["Mo", 3.342, 3.539, 22.491], ["Mo", 1.114, 1.377, 23.002], ["Mo", 3.342, 6.077, 23.52], ["Mo", 1.114, 3.901, 24.027]], "upper_crystal": {"fills_the_heights_above_A": 24.283, "vectors_A": [[4.4559, 0.0, 0.0], [0.0, 6.867, 0.0], [-2.2279, -2.1685, 0.5111]], "atoms_A": [["Mo", 1.114, 3.18, 20.961]]}}, "run_times": ["r²SCAN relaxation between two leads, in our DFT code (67 atoms): 13 s on one H200.", "r²SCAN relaxation of a bicrystal and its third vector, in our DFT code, 2 runs (108 to 109 atoms): 139 to 448 s each on 32 vCPUs (Intel Xeon).", "r²SCAN relaxation between two leads, in our DFT code, 2 runs (68 to 135 atoms): 112 to 1,312 s each on 32 vCPUs (Intel Xeon).", "r²SCAN transmission in our DFT code (195 atoms): 273 s on one H100.", "PBEsol transmission in our DFT code (195 atoms): 209 s on one H100.", "LAK transmission in our DFT code (195 atoms): 379 s on one H100.", "r²SCAN transmission in our DFT code, 2 runs (97 to 98 atoms): 1,720 to 4,524 s each on 32 vCPUs (Intel Xeon).", "PBEsol transmission in our DFT code, 2 runs (97 to 98 atoms): 615 to 1,360 s each on 32 vCPUs (AMD EPYC, Intel Xeon).", "LAK transmission in our DFT code, 2 runs (97 to 98 atoms): 2,414 to 3,483 s each on 32 vCPUs (Intel Xeon).", "r²SCAN relaxation of a bicrystal and its third vector, in our DFT code, 2 runs (54 to 55 atoms): 66 to 162 s each on 16 vCPUs (AMD EPYC, Intel Xeon Platinum 8488C)."]}